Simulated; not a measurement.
{"formula": "WPt5Cu2", "space_group": "I4/mmm", "property": "electric field gradients and quadrupole couplings", "method": {"name": "r²SCAN", "program": "dft", "known_error": "These runs use's own PAW data, which differ from the ground state's."}, "notes": ["The gradients are for atoms at rest. Vzz is the tensor's principal value of largest size. A coupling is the size of eQVzz/h, for the isotope's tabulated quadrupole moment Q (Stone, IAEA, INDC(NDS)-0833, 2021). A site's number counts its element's sites in the structure's order.", "Spin–orbit coupling is left out, which can move the gradients at and beside W and Pt. In our tests it moved some heavy elements' by next to nothing, and Bi's in Bi₂Se₃ by over half."], "caution": "Some of these results are doubtful; see the notes after them.", "structure": {"cell": {"a": 3.938, "c": 14.844}, "sites": [["W", "2a", 0, 0, 0], ["Pt", "2b", 0, 0, 0.5], ["Pt", "8g", 0, 0.5, 0.1287], ["Cu", "4e", 0, 0, 0.2522]], "relaxed_in": "r²SCAN", "starting_structure": "a calculated one from the Alexandria database"}, "values": {"sites": {"W": {"Vzz_1e21_V_per_m2": -2.76, "asymmetry": 0.0}, "Pt1": {"Vzz_1e21_V_per_m2": -11.4, "asymmetry": 0.0, "Vzz_axis": "along c"}, "Pt2": {"Vzz_1e21_V_per_m2": -7.56, "asymmetry": 0.6, "Vzz_axis": "at right angles to c"}, "Cu": {"Vzz_1e21_V_per_m2": 0.05, "asymmetry": 0.0, "isotope": "63Cu", "quadrupole_coupling_size_MHz": 0.272, "highest_NQR_line_MHz": 0.136}}}, "ground_state": {"method": "r²SCAN", "program": "dft", "energy_above_hull_meV_per_atom": 54, "magnetic_order": "none"}, "notes_on_the_results": {"notes": ["By Löwdin's projections in the DFT code, Pt1's d orbitals hold 8.92 electrons, and dxy + dx²−y² − (dxz + dyz)/2 − dz² is −0.11, with z along the axis of Vzz; Pt2's d orbitals hold 9.00 electrons, and dxy + dx²−y² − (dxz + dyz)/2 − dz² is −0.04, with z along the axis of Vzz. These counts move charge from anions to cations, so they compare only between sites with like neighbours, and to about 0.03 electron. A positive imbalance makes Vzz more positive, but uneven p orbitals, which aren't counted, often outweigh it.", "The gradient at Pt1 and Pt2 is what is left of large parts that cancel.", "At W and Cu, a coarser mesh of k-points may change the gradient by up to a quarter, or by 0.04 × 10²¹ V/m² where it is small.", "We haven't compared a gradient at W, Pt1 and Pt2 with measurement, so the known error doesn't cover it."]}, "run_times": {"this_property": ["r²SCAN single point with electric field gradients (8 atoms, 3,456 k-points): 2.0 min on 4 vCPUs (Intel Xeon).", "r²SCAN single point with electric field gradients on a coarser k-mesh as a check (8 atoms, 1,728 k-points): 50 s on 4 vCPUs (Intel Xeon).", "r²SCAN single point (8 atoms, 800 k-points): 25 s on 4 vCPUs (AMD EPYC).", "Together these used 13 vCPU-minutes."]}}